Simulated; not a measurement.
{"formula": "LaCoCuGe2", "space_group": "I-4m2", "property": "orbital make-up of the electronic states", "method": {"name": "r²SCAN, with Löwdin's projections of the states", "program": "our DFT code", "known_error": "In our tests on 61 crystals, our DFT code and VASP agreed within 0.05 eV on a centre and 1 point on a share nine times in ten, but another choice of orbitals often changes a share by 10 to 60% of itself, and typically moves a centre by 0.1 eV, or by 0.3 for an early metal's d and 0.7 for a metal's p."}, "notes": ["Our DFT code projects the states on free atoms' orbitals, made orthogonal by Löwdin's method, and our own script averages over energy, so counts and shares are approximate.", "A shell's centre is the mean energy of the middle 80% of its filled states, over all its element's atoms, and its marks are the means around their 10% and 90% points. Its count includes its share of the bonds, so a formally empty shell has one too.", "Energies are from the Fermi level, and states are counted down to −12 eV, or −17 for La 5d, Ge 4s and Ge 4p. A shell may have gaps between its marks, so its centre is a mean and needn't be a level. Weight in a distant band can pull a mark far out, and the centre too.", "Densities of states are of both spins, and are converged to about 5%, except beside narrow peaks and in dips. Those at the Fermi level are averaged over about 0.1 eV, so beside a steep edge they take in its tail.", "The rest of the states lies in shells that aren't named, such as most elements' outer s, or in no orbital, as between the atoms. Most metals' empty p shells aren't projected on, so their neighbours' counts and shares take in part of that weight.", "The d shell of La is wide enough to take in part of the neighbours' states, so its weight in the filled states and at the Fermi level can be too high.", "The f shell of La is empty in the free atom, so its count is mixed in from other states, and its weight in the filled states and at the Fermi level depends much on the projection.", "The remaining notes are on the crystal's structure and ground state.", "r²SCAN puts the magnetic metals Cr, Fe and Co too low in energy beside many of their compounds, so one that has been made can seem unstable, most of all where that element is among its competing phases.", "r²SCAN can give a metal moments that are too large, or that the real one lacks, and can choose the wrong order."], "caution": "The crystal's structure or ground state is in some doubt; see the notes after the results.", "structure": {"cell": {"a": 4.187, "c": 10.221}, "sites": [["La", "2a", 0, 0, 0], ["Co", "2c", 0, 0.5, 0.25], ["Cu", "2d", 0, 0.5, 0.75], ["Ge", "4e", 0, 0, 0.3722]], "relaxed_in": "r²SCAN", "starting_structure": "a calculated one from the Alexandria database"}, "values": {"filled_shells": {"La 5d": {"electrons_per_atom": 2.3, "centre_eV": -2.67, "lower_mark_eV": -8.3, "upper_mark_eV": -0.5}, "La 4f": {"electrons_per_atom": 0.2, "centre_eV": -1.93, "lower_mark_eV": -5.6, "upper_mark_eV": -0.2}, "Co 3d": {"electrons_per_atom": 7.7, "centre_eV": -2.49, "lower_mark_eV": -4.1, "upper_mark_eV": -0.9}, "Cu 3d": {"electrons_per_atom": 9.7, "centre_eV": -3.57, "lower_mark_eV": -4.4, "upper_mark_eV": -2.4}, "Ge 4s": {"electrons_per_atom": 1.4, "centre_eV": -9.05, "lower_mark_eV": -10.4, "upper_mark_eV": -4.3}, "Ge 4p": {"electrons_per_atom": 3.1, "centre_eV": -3.2, "lower_mark_eV": -6.2, "upper_mark_eV": -0.9}}, "states_at_the_fermi_level_per_eV_per_atom": 0.33, "mean_states_per_eV_per_atom_in_ranges_from_the_fermi_level": {"−1.5 to 0 eV": 0.63, "−0.3 to 0 eV": 0.34, "0 to 0.3 eV": 0.33, "0 to 1.5 eV": 0.46}, "shares_at_the_fermi_level_percent": {"Ge 4p": 28, "Co 3d": 26, "La 5d": 25, "Cu 3d": 5, "La 4f": 5, "Ge 4s": 3, "the rest": 8}, "states_at_the_fermi_level_per_eV_per_atom_of_its_element": {"La 5d": 0.41, "La 4f": 0.08, "Co 3d": 0.42, "Cu 3d": 0.085, "Ge 4s": 0.024, "Ge 4p": 0.23}}, "ground_state": {"method": "r²SCAN", "program": "our DFT code", "energy_above_hull_meV_per_atom": 20, "magnetic_order": "ferromagnetic", "kind_of_order_is_decided_in_this_method": false}, "notes_on_the_results": {"notes": ["Within 1.5 eV of the Fermi level the density of states, per eV and atom and averaged over about 0.1 eV, is highest (0.98) at −1.25 eV. Within 1.5 eV of the Fermi level it is lowest (0.17) at +0.80 eV.", "The remaining notes are on the crystal's structure and ground state.", "The magnetic order is undecided, since the lowest states are too close to rank with confidence."]}, "run_times": {"this_property": ["Our DFT code, r²SCAN single point with density of states (5 atoms, 9×9×9 k-mesh, 17×17×17 k-mesh for the density of states, spin-polarised): 46 s on 16 vCPUs (AMD EPYC)."]}}